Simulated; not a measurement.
{"formula": "Mo2Co", "space_group": "I4/mcm", "property": "Bader charges", "method": {"name": "r²SCAN, with Bader's analysis of the density", "program": "our DFT code", "known_error": "In our tests on over 100 crystals, our DFT code's and VASP's mean charges of an element differed by 0.01 e in the median, and by about 0.3 e at most, in perchlorates, where our DFT code's match a calculation with all the electrons."}, "notes": ["A Bader charge is not an oxidation state: in a salt it's usually smaller, and in an alloy it also counts how the atoms share the space.", "Our own script averages the atoms' charges, and gives any maximum of the density on a bond between two like atoms of a non-metal or metalloid to those atoms.", "Electrons between the atoms, as in an electride, count as an atom's unless the density has a maximum there.", "The remaining notes are on the crystal's structure and ground state.", "r²SCAN puts the magnetic metals Cr, Fe and Co too low in energy beside many of their compounds, so one that has been made can seem unstable, most of all where that element is among its competing phases."], "caution": "The crystal's structure or ground state is in some doubt; see the notes after the results.", "values": {"mean_charges_e": {"Mo": 0.37, "Co": -0.74}, "mean_basin_volumes_Å3": {"Mo": 14.9, "Co": 11.9}}, "structure": {"cell": {"a": 5.901, "c": 4.789}, "sites": [["Mo", "8h", 0.1567, 0.6567, 0], ["Co", "4a", 0, 0, 0.25]], "relaxed_in": "r²SCAN", "starting_structure": "a calculated one from the Alexandria database"}, "ground_state": {"method": "r²SCAN", "program": "our DFT code", "energy_above_hull_meV_per_atom": 126, "magnetic_order": "antiferromagnetic"}, "notes_on_the_results": {"notes": ["The remaining notes are on the crystal's structure and ground state.", "DFT often gives a metal weak moments that the real one lacks, so this one's may not be real."]}, "run_times": {"this_property": ["Our DFT code, r²SCAN single point with Bader charges (12 atoms, 648 k-points, spin-polarised): 50 s on 16 vCPUs (AMD EPYC)."]}}